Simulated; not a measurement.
{"formula": "Ti2CoPt", "space_group": "P2/m", "property": "relaxed structure and formation energy", "method": {"name": "r²SCAN", "program": "dft", "known_error": "On magnetic metals in our tests, it missed measured formation enthalpies by 0.08 eV per atom and volumes by 2% on average. Its competing phases and elements may have used any of our builds. Put on one zero, their energies agreed within 0.13 meV per atom in nine of ten, but about one magnetic run in fifty ended in another state."}, "notes": ["A learned potential took the relaxation's first steps, and DFT finished it. No distortion of lower symmetry was looked for, except any that an order of spins or orbitals brings, so the crystal may be unstable against one.", "The values with spin–orbit coupling rest on a further run, with no atom moved and the spins started along c. All the others leave it out.", "The hull is built from a list of measured and predicted phases of these elements, in the same method. Most of those were relaxed by a learned potential and then loosely by DFT, which in a few left the potential's cell as it was.", "In our tests the cohesive energies of 22 transition metals missed by 0.4 eV per atom on average, and a compound carries its elements' errors in proportion.", "The states at the Fermi level are averaged over about 0.1 eV.", "A label such as Ti1 counts that element's sites, in the structure's order.", "The formation energy is relative to ω-Ti (lower in r²SCAN than its usual form), ferromagnetic fcc Co (lower in r²SCAN than its usual form) and fcc Pt.", "Our list of phases has no other structure of this formula, so none was compared.", "r²SCAN puts the magnetic metals Cr, Fe and Co too low in energy beside many of their compounds, so one that has been made can seem unstable, most of all where that element is among its competing phases. In our tests, the formation energies of CoSb, Co₂P, Zr₂Co, HfCo₂, FeGe, FeSi and Cr₃Si lay about 0.1 to 0.2 eV per atom above measured ones, but those of Pt's alloys with Cr or Fe (CrPt₃, FePt, FePt₃ and Fe₃Pt) lay about as far below.", "r²SCAN can give a metal moments that are too large, or that the real one lacks, and can choose the wrong order."], "caution": "Some of these results are doubtful; see the notes after them.", "structure": {"cell": {"a": 4.52, "b": 2.901, "c": 8.858, "beta": 95.97}, "sites": [["Ti", "2m", 0.2282, 0, 0.3822], ["Ti", "2m", 0.2351, 0, 0.8461], ["Co", "2n", 0.2934, 0.5, 0.6121], ["Pt", "2n", 0.2699, 0.5, 0.1104]], "relaxed_in": "r²SCAN", "before_relaxation": {"source": "a calculated one from the Alexandria database", "space_group": "Pmma", "cell": {"a": 4.47, "b": 2.81, "c": 9.219}, "sites": [["Ti", "2e", 0.25, 0, 0.1227], ["Ti", "2e", 0.25, 0, 0.6623], ["Co", "2f", 0.25, 0.5, 0.9035], ["Pt", "2f", 0.25, 0.5, 0.3997]]}}, "values": {"formation_energy_eV_per_atom": -0.638, "energy_above_hull_meV_per_atom": 69, "cohesive_energy_eV_per_atom": 5.58, "band_gap_eV": 0.0, "states_at_fermi_level_per_eV_per_atom": 0.6, "unenhanced_sommerfeld_coefficient_mJ_per_K2_per_mol_of_atoms": 1.42, "density_g_per_cm3": 10.05, "volume_Å3_per_atom": 14.44, "magnetic_order": "ferrimagnetic", "kind_of_order_is_decided_in_this_method": false, "net_moment_μB_per_formula_unit": 0.26, "formation_energy_with_spin_orbit_eV_per_atom": -0.634, "band_gap_with_spin_orbit_eV": 0.0, "states_at_fermi_level_with_spin_orbit_per_eV_per_atom": 0.6, "dimensions_of_bonding": 3, "is_polar": false, "nearest_neighbours_Å": {"Ti–Co": 2.49, "Ti–Pt": 2.66}, "neighbours": {"Ti1": "6 Co (2 at 2.49, 2 at 2.60 and 2 at 2.77 Å), 6 Ti at 2.76 to 3.32 Å and 2 Pt at 2.83 Å", "Ti2": "2 Co at 2.57 Å, 6 Pt (2 at 2.66, 2 at 2.74 and 2 at 2.77 Å) and 5 Ti (3 at 2.76 to 2.90 and 2 at 3.32 to 3.44 Å)", "Co": "8 Ti at 2.49 to 2.77 Å, 3 Co (1 at 2.86 and 2 at 2.90 Å) and 1 Pt at 2.99 Å", "Pt": "8 Ti at 2.66 to 2.83 Å, 4 Pt (2 at 2.90, 1 at 2.96 and 1 at 3.00 Å) and 1 Co at 2.99 Å"}, "lowest_mixture_of_other_formulas": [{"formula": "TiCo", "space_group": "Pm-3m", "share_of_atoms": 0.5, "formation_energy_eV_per_atom": -0.408, "structure_is_from": "the Materials Project"}, {"formula": "TiPt", "space_group": "P2_1/m", "share_of_atoms": 0.5, "formation_energy_eV_per_atom": -1.005, "structure_is_by_analogy": true}], "energy_above_that_mixture_meV_per_atom": 69}, "notes_on_the_results": {"notes": ["The crystal's relaxation began in space group Pmma with 8 atoms in the primitive cell, and didn't keep that symmetry.", "The magnetic order is undecided, since an order that lay near or below parallel spins in rougher runs has no final run on this structure."]}, "run_times": {"relaxation_and_ground_state": ["The learned potential PET-OMat, first guess at the structure, which DFT may not use (8 atoms): 10 s on 4 vCPUs (Intel Xeon).", "r²SCAN single point, 10 runs: from 11 s (8 atoms, 80 k-points, spin-polarised) to 51 s (16 atoms, 128 k-points, spin-polarised, light settings) on 4 vCPUs (AMD EPYC), summing to 4.5 min.", "r²SCAN single point, 15 runs (spin-polarised): from 9 s (16 atoms, 144 k-points, light settings) to 52 s (16 atoms, 405 k-points) on 16 vCPUs (AMD EPYC), summing to 5.3 min.", "r²SCAN relaxation, 6 runs (spin-polarised): from 23 s (8 atoms, 324 k-points, 7 steps) to 2.0 min (16 atoms, 180 k-points, 9 steps) on 16 vCPUs (AMD EPYC), summing to 5.2 min.", "r²SCAN single point (8 atoms, 270 k-points, spin-polarised, light settings): 39 s on 4 vCPUs (AMD EPYC).", "r²SCAN single point with band energies (8 atoms, 792 k-points, bands at 527 k-points, spin-polarised): 30 s on 16 vCPUs (AMD EPYC).", "r²SCAN single point with density of states (8 atoms, 192 k-points, 1,536-point k-mesh for the density of states, spin-polarised): 15 s on 16 vCPUs (AMD EPYC).", "r²SCAN+SOC single point with density of states (8 atoms, 192 k-points, 1,536-point k-mesh for the density of states): 81 s on 16 vCPUs (AMD EPYC).", "Together these used 3.7 vCPU-hours."]}}